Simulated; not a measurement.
{"formula": "YCo", "space_group": "Pnma", "property": "relaxed structure and formation energy", "method": {"name": "r²SCAN", "program": "dft", "known_error": "On magnetic metals in our tests, it missed measured formation enthalpies by 0.08 eV per atom and volumes by 2% on average. Its competing phases and elements may have used any of our builds. Put on one zero, their energies agreed within 0.13 meV per atom in nine of ten, but about one magnetic run in fifty ended in another state."}, "notes": ["A learned potential took the relaxation's first steps, and DFT finished it. No distortion of lower symmetry was looked for, except any that an order of spins or orbitals brings, so the crystal may be unstable against one.", "The hull is built from a list of measured and predicted phases of these elements, in the same method. Most of those were relaxed by a learned potential and then loosely by DFT, which in a few left the potential's cell as it was.", "In our tests the cohesive energies of 22 transition metals missed by 0.4 eV per atom on average, and a compound carries its elements' errors in proportion.", "The states at the Fermi level are averaged over about 0.1 eV.", "The formation energy is relative to hcp Y (ferromagnetic in r²SCAN, unlike the real metal; the moments lower that metal by about 40 meV per Y atom) and ferromagnetic fcc Co (lower in r²SCAN than its usual form).", "r²SCAN puts the magnetic metals Cr, Fe and Co too low in energy beside many of their compounds, so one that has been made can seem unstable, most of all where that element is among its competing phases. In our tests, the formation energies of CoSb, Co₂P, Zr₂Co, HfCo₂, FeGe, FeSi and Cr₃Si lay about 0.1 to 0.2 eV per atom above measured ones, but those of Pt's alloys with Cr or Fe (CrPt₃, FePt, FePt₃ and Fe₃Pt) lay about as far below.", "r²SCAN can give a metal moments that are too large, or that the real one lacks, and can choose the wrong order."], "caution": "Some of these results are doubtful; see the notes after them.", "values": {"formation_energy_eV_per_atom": -0.092, "energy_above_hull_meV_per_atom": 24, "cohesive_energy_eV_per_atom": 4.52, "band_gap_eV": 0.0, "states_at_fermi_level_per_eV_per_atom": 0.57, "unenhanced_sommerfeld_coefficient_mJ_per_K2_per_mol_of_atoms": 1.35, "density_g_per_cm3": 5.85, "volume_Å3_per_atom": 21.0, "magnetic_order": "antiferromagnetic", "kind_of_order_is_decided_in_this_method": true, "net_moment_μB_per_formula_unit": 0.0, "dimensions_of_bonding": 3, "is_polar": false, "nearest_neighbours_Å": {"Co–Co": 2.23, "Y–Co": 2.89}, "neighbours": {"Y": "7 Co at 2.89 to 3.22 Å and 6 Y (4 at 3.59 and 2 at 3.63 Å)", "Co": "2 Co at 2.23 Å (122° apart) and 7 Y at 2.89 to 3.22 Å"}, "lowest_mixture_of_other_formulas": [{"formula": "Y3Co8", "space_group": "Im-3m", "share_of_atoms": 0.688, "formation_energy_eV_per_atom": -0.14, "structure_is_by_analogy": true}, {"formula": "Y", "share_of_atoms": 0.312}], "energy_above_that_mixture_meV_per_atom": 4}, "measured": ["Measured on YCo (amorphous): saturation moment per atom 0.3 μB (film, 4.2 K)."], "structure": {"cell": {"a": 7.655, "b": 3.9, "c": 5.627}, "sites": [["Y", "4c", 0.1791, 0.25, 0.1213], ["Co", "4c", 0.0246, 0.25, 0.5894]], "relaxed_in": "r²SCAN", "before_relaxation": {"source": "a calculated one from the Alexandria database", "space_group": "Pnma", "cell": {"a": 7.569, "b": 3.881, "c": 5.543}, "sites": [["Y", "4c", 0.1779, 0.25, 0.1148], ["Co", "4c", 0.026, 0.25, 0.5949]]}}, "notes_on_the_results": {"notes": ["The crystal lies 24 meV per atom above another structure of this formula, one from the Materials Project in space group R-3m. That structure has a formation energy of −0.116 eV per atom and 22.9 Å³ per atom, and is listed with 4 atoms in its primitive cell. On its own mesh of k-points, that structure's gap is zero in r²SCAN.", "Another structure of this formula, one from the Materials Project in space group Cmcm, lies 7 meV per atom below the crystal.", "The relaxed crystal is itself among the listed phases, one built by analogy.", "In its magnetic order, a distortion strains the crystal by up to 0.8% and shifts atoms by up to 0.02 Å, which is averaged out in the structure that is given."]}, "run_times": {"relaxation_and_ground_state": ["The learned potential PET-OMat, first guess at the structure, which DFT may not use (8 atoms): 8 s on 4 vCPUs (Intel Xeon).", "r²SCAN single point, 10 runs (8 atoms): from 12 s (200 k-points, light settings) to 85 s (200 k-points, spin-polarised, light settings) on 4 vCPUs, summing to 6.1 min.", "r²SCAN single point, 11 runs (spin-polarised): from 12 s to 41 s (both of those: 16 atoms, 90 k-points, light settings) on 16 vCPUs, summing to 3.9 min.", "r²SCAN relaxation, 2 runs (spin-polarised, 6 steps): 16 s (8 atoms, 240 k-points) and 34 s (16 atoms, 128 k-points) on 16 vCPUs (AMD EPYC).", "r²SCAN single point with band energies (16 atoms, 294 k-points, bands at 216 k-points, spin-polarised): 60 s on 16 vCPUs (AMD EPYC).", "Together these used 1.9 vCPU-hours."]}}